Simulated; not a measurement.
{"material": "amorphous Nd₀.₇Ti₀.₃O₁.₆₅ on GaN", "family": "amorphous insulators on GaN and silicon carbide", "design": {"channel": "GaN", "host": "Nd", "guest": "Ti", "share": 0.3, "nitrogen": 0}, "what": "one periodic stack of amorphous Nd₀.₇Ti₀.₃O₁.₆₅ and GaN(0001), with two interfaces", "formula": "Ga120Nd28Ti12H18N120O75", "method": "Quenched from the melt with the learned potential PET-MAD, and partly relaxed in r²SCAN (our DFT code) with the channel's inner planes held. The barriers use this stack's line-up, HSE06 edges for the channel, and dielectric-dependent PBE0 edges for the vibrating glass. The channel is two mirrored halves, whose backs are capped with hydrogen and face each other across a gap.", "check_against_measurements": {"summary": "Barriers for holes were compared with 18 photoemission values from three groups, mostly of simple oxides on GaN. A change of insulator within one group's values was 0.63 eV off, against 1.03 eV for predicting no change, but among the metal oxides alone it was hardly better than predicting no change. Barriers for electrons failed the same check (1.6 eV off, no better than no change), and oxynitrides, the interface's own dipole and the other properties are unchecked.", "properties": {"barrier for holes": {"bar": "missed, with an error in a change of 0.63 eV, where 0.5 was allowed and predicting no change gives 1.03", "least_change_taken_as_resolved": "0.65 eV"}}, "failed": {"barrier for electrons": "an error in a change of 1.63 eV, against a bar of 0.50 and 1.60 for predicting no change"}}, "known_limit": "Against 12 measured cases on GaN and SiC, ten of this method's conduction edges were within about 0.8 eV, as often high as low. MgO's was about 3 eV too low, and that of an oxide of Al and Ti 1.5 eV too high. So a change in the barrier for electrons between insulators was no better than predicting none. Where our DFT code holds a lanthanide's 4f shell in the core, it uses pslibrary's PAW files with an added f projector. That projector was set by agreement with VASP, so a repeat in VASP isn't wholly independent.", "caveats": ["The learned potential treated Nd as La. DFT has Nd with its 4f shell in the core, so the edges leave out any 4f levels.", "By our own rule, a cell is partly crystallised if its cations' strongest Bragg peak is over half a perfect crystal's. Glassy ones have 0.15 to 0.4 of it, and some lie between.", "The hybrid's gaps of these glasses can miss those of real films by about 2 eV either way. Silica's is 9.9 eV against a measured 8.9 (Afanas'ev and Stesmans, 2000), and MgO's barriers on GaN are 2.3 eV for holes and 0.1 for electrons, against a measured 1.2 and 2.8 (Supardan and colleagues, 2019)."], "quench_ps": 13.8, "partly_crystallised": false, "strongest_bragg_peak_of_the_cations": 0.306, "barriers_ev": {"electrons": 1.431, "holes": 0.705}, "r2scan_gap_at_one_k_point_ev": 2.182, "largest_force_left_ev_angstrom": 0.247, "structure_from_learned_potential": {"lattice_angstrom": [[9.567, 5.524, 0.0], [-9.567, 5.524, 0.0], [0.0, 0.0, 47.679]], "sites_fractional": [["Ga", 0.9863, 0.484, 0.5848], ["Ga", 0.1688, 0.8346, 0.5914], ["Ga", 0.0028, 0.0027, 0.5899], ["Ga", 0.171, 0.3305, 0.5887], ["Ga", 0.3275, 0.6542, 0.5891], ["Ga", 0.3427, 0.1668, 0.5888], ["Ga", 0.5041, 0.4983, 0.5868], ["Ga", 0.6659, 0.8338, 0.5912], ["Ga", 0.4992, 0.9942, 0.5888], ["Ga", 0.6835, 0.3334, 0.5837], ["Ga", 0.8384, 0.6683, 0.5886], ["Ga", 0.8297, 0.1807, 0.5861], ["N", 0.1593, 0.6593, 0.5774], ["N", 0.3337, 0.9954, 0.5755], ["N", 0.173, 0.1652, 0.5757], ["N", 0.3358, 0.4953, 0.5741], ["N", 0.4955, 0.8245, 0.5762], ["N", 0.5108, 0.3335, 0.5752], ["N", 0.6708, 0.6699, 0.576], ["N", 0.8329, 0.0071, 0.5776], ["N", 0.6583, 0.1573, 0.5719], ["N", 0.8362, 0.506, 0.572], ["N", 0.0034, 0.8364, 0.5761], ["N", 0.0066, 0.3307, 0.5735], ["Ga", 0.1664, 0.6671, 0.5347], ["Ga", 0.3334, 0.9991, 0.5345], ["Ga", 0.1674, 0.1662, 0.5345], ["Ga", 0.3333, 0.4996, 0.5336], ["Ga", 0.4999, 0.8322, 0.5348], ["Ga", 0.5005, 0.3329, 0.5337], ["Ga", 0.6676, 0.6677, 0.5345], ["Ga", 0.8332, 0.0003, 0.535], ["Ga", 0.6649, 0.1644, 0.532], ["Ga", 0.8337, 0.5018, 0.5319], ["Ga", 0.0012, 0.8341, 0.5347], ["Ga", 0.0016, 0.3327, 0.5327], ["N", 0.0, 0.5, 0.5206], ["N", 0.1667, 0.8333, 0.5206], ["N", 0.0, 0.0, 0.5206], ["N", 0.1667, 0.3333, 0.5206], ["N", 0.3333, 0.6667, 0.5206], ["N", 0.3333, 0.1667, 0.5206], ["N", 0.5, 0.5, 0.5206], ["N", 0.6667, 0.8333, 0.5206], ["N", 0.5, 0.0, 0.5206], ["N", 0.6667, 0.3333, 0.5206], ["N", 0.8333, 0.6667, 0.5206], ["N", 0.8333, 0.1667, 0.5206], ["Ga", 0.0, 0.5, 0.4795], ["Ga", 0.1667, 0.8333, 0.4795], ["Ga", 0.0, 0.0, 0.4795], ["Ga", 0.1667, 0.3333, 0.4795], ["Ga", 0.3333, 0.6667, 0.4795], ["Ga", 0.3333, 0.1667, 0.4795], ["Ga", 0.5, 0.5, 0.4795], ["Ga", 0.6667, 0.8333, 0.4795], ["Ga", 0.5, 0.0, 0.4795], ["Ga", 0.6667, 0.3333, 0.4795], ["Ga", 0.8333, 0.6667, 0.4795], ["Ga", 0.8333, 0.1667, 0.4795], ["N", 0.1667, 0.6667, 0.4661], ["N", 0.3333, 1.0, 0.4661], ["N", 0.1667, 0.1667, 0.4661], ["N", 0.3333, 0.5, 0.4661], ["N", 0.5, 0.8333, 0.4661], ["N", 0.5, 0.3333, 0.4661], ["N", 0.6667, 0.6667, 0.4661], ["N", 0.8333, 1.0, 0.4661], ["N", 0.6667, 0.1667, 0.4661], ["N", 0.8333, 0.5, 0.4661], ["N", 0.0, 0.8333, 0.4661], ["N", 1.0, 0.3333, 0.4661], ["Ga", 0.1667, 0.6667, 0.4251], ["Ga", 0.3333, 1.0, 0.4251], ["Ga", 0.1667, 0.1667, 0.4251], ["Ga", 0.3333, 0.5, 0.4251], ["Ga", 0.5, 0.8333, 0.4251], ["Ga", 0.5, 0.3333, 0.4251], ["Ga", 0.6667, 0.6667, 0.4251], ["Ga", 0.8333, 1.0, 0.4251], ["Ga", 0.6667, 0.1667, 0.4251], ["Ga", 0.8333, 0.5, 0.4251], ["Ga", 0.0, 0.8333, 0.4251], ["Ga", 1.0, 0.3333, 0.4251], ["N", 0.0, 0.5, 0.4116], ["N", 0.1667, 0.8333, 0.4116], ["N", 0.0, 0.0, 0.4116], ["N", 0.1667, 0.3333, 0.4116], ["N", 0.3333, 0.6667, 0.4116], ["N", 0.3333, 0.1667, 0.4116], ["N", 0.5, 0.5, 0.4116], ["N", 0.6667, 0.8333, 0.4116], ["N", 0.5, 0.0, 0.4116], ["N", 0.6667, 0.3333, 0.4116], ["N", 0.8333, 0.6667, 0.4116], ["N", 0.8333, 0.1667, 0.4116], ["Ga", 0.0, 0.5, 0.3706], ["Ga", 0.1667, 0.8333, 0.3706], ["Ga", 0.0, 0.0, 0.3706], ["Ga", 0.1667, 0.3333, 0.3706], ["Ga", 0.3333, 0.6667, 0.3706], ["Ga", 0.3333, 0.1667, 0.3706], ["Ga", 0.5, 0.5, 0.3706], ["Ga", 0.6667, 0.8333, 0.3706], ["Ga", 0.5, 0.0, 0.3706], ["Ga", 0.6667, 0.3333, 0.3706], ["Ga", 0.8333, 0.6667, 0.3706], ["Ga", 0.8333, 0.1667, 0.3706], ["N", 0.1667, 0.6667, 0.3572], ["N", 0.3333, 1.0, 0.3572], ["N", 0.1667, 0.1667, 0.3572], ["N", 0.3333, 0.5, 0.3572], ["N", 0.5, 0.8333, 0.3572], ["N", 0.5, 0.3333, 0.3572], ["N", 0.6667, 0.6667, 0.3572], ["N", 0.8333, 1.0, 0.3572], ["N", 0.6667, 0.1667, 0.3572], ["N", 0.8333, 0.5, 0.3572], ["N", 0.0, 0.8333, 0.3572], ["N", 1.0, 0.3333, 0.3572], ["H", 0.3333, 1.0, 0.3358], ["H", 0.1667, 0.1667, 0.3358], ["H", 0.3333, 0.5, 0.3358], ["H", 0.5, 0.8333, 0.3358], ["H", 0.6667, 0.6667, 0.3358], ["H", 0.6667, 0.1667, 0.3358], ["H", 0.8333, 0.5, 0.3358], ["H", 0.0, 0.8333, 0.3358], ["H", 1.0, 0.3333, 0.3358], ["Ga", 0.007, 0.4979, 0.9995], ["Ga", 0.1656, 0.8304, 0.9989], ["Ga", 0.9971, 0.9934, 0.9992], ["Ga", 0.1585, 0.3183, 0.9988], ["Ga", 0.3326, 0.6667, 0.0008], ["Ga", 0.3269, 0.1589, 0.9993], ["Ga", 0.4977, 0.5043, 0.9978], ["Ga", 0.6656, 0.8425, 0.9996], ["Ga", 0.4968, 0.9972, 0.0015], ["Ga", 0.6767, 0.3325, 0.0001], ["Ga", 0.8305, 0.6617, 0.0008], ["Ga", 0.8341, 0.1628, 0.0099], ["N", 0.1676, 0.6672, 0.0138], ["N", 0.3306, 0.9966, 0.0137], ["N", 0.1632, 0.1588, 0.0138], ["N", 0.3256, 0.4939, 0.0119], ["N", 0.4976, 0.8321, 0.0144], ["N", 0.5021, 0.3329, 0.0105], ["N", 0.6641, 0.6703, 0.0124], ["N", 0.8358, 0.9973, 0.0153], ["N", 0.6646, 0.161, 0.0146], ["N", 0.839, 0.4981, 0.0138], ["N", 0.9998, 0.8284, 0.0131], ["N", 0.0008, 0.3306, 0.0144], ["Ga", 0.1671, 0.6676, 0.0545], ["Ga", 0.332, 0.9993, 0.0545], ["Ga", 0.1661, 0.1655, 0.0544], ["Ga", 0.3326, 0.4991, 0.0537], ["Ga", 0.4998, 0.8329, 0.055], ["Ga", 0.4998, 0.3335, 0.0532], ["Ga", 0.666, 0.6669, 0.0539], ["Ga", 0.834, 0.9969, 0.0561], ["Ga", 0.6643, 0.1662, 0.056], ["Ga", 0.8346, 0.5001, 0.0545], ["Ga", 0.0007, 0.8328, 0.0541], ["Ga", 0.0031, 0.336, 0.0557], ["N", 0.0, 0.5, 0.0679], ["N", 0.1667, 0.8333, 0.0679], ["N", 0.0, 0.0, 0.0679], ["N", 0.1667, 0.3333, 0.0679], ["N", 0.3333, 0.6667, 0.0679], ["N", 0.3333, 0.1667, 0.0679], ["N", 0.5, 0.5, 0.0679], ["N", 0.6667, 0.8333, 0.0679], ["N", 0.5, 0.0, 0.0679], ["N", 0.6667, 0.3333, 0.0679], ["N", 0.8333, 0.6667, 0.0679], ["N", 0.8333, 0.1667, 0.0679], ["Ga", 0.0, 0.5, 0.1089], ["Ga", 0.1667, 0.8333, 0.1089], ["Ga", 0.0, 0.0, 0.1089], ["Ga", 0.1667, 0.3333, 0.1089], ["Ga", 0.3333, 0.6667, 0.1089], ["Ga", 0.3333, 0.1667, 0.1089], ["Ga", 0.5, 0.5, 0.1089], ["Ga", 0.6667, 0.8333, 0.1089], ["Ga", 0.5, 0.0, 0.1089], ["Ga", 0.6667, 0.3333, 0.1089], ["Ga", 0.8333, 0.6667, 0.1089], ["Ga", 0.8333, 0.1667, 0.1089], ["N", 0.1667, 0.6667, 0.1224], ["N", 0.3333, 1.0, 0.1224], ["N", 0.1667, 0.1667, 0.1224], ["N", 0.3333, 0.5, 0.1224], ["N", 0.5, 0.8333, 0.1224], ["N", 0.5, 0.3333, 0.1224], ["N", 0.6667, 0.6667, 0.1224], ["N", 0.8333, 1.0, 0.1224], ["N", 0.6667, 0.1667, 0.1224], ["N", 0.8333, 0.5, 0.1224], ["N", 0.0, 0.8333, 0.1224], ["N", 1.0, 0.3333, 0.1224], ["Ga", 0.1667, 0.6667, 0.1634], ["Ga", 0.3333, 1.0, 0.1634], ["Ga", 0.1667, 0.1667, 0.1634], ["Ga", 0.3333, 0.5, 0.1634], ["Ga", 0.5, 0.8333, 0.1634], ["Ga", 0.5, 0.3333, 0.1634], ["Ga", 0.6667, 0.6667, 0.1634], ["Ga", 0.8333, 1.0, 0.1634], ["Ga", 0.6667, 0.1667, 0.1634], ["Ga", 0.8333, 0.5, 0.1634], ["Ga", 0.0, 0.8333, 0.1634], ["Ga", 1.0, 0.3333, 0.1634], ["N", 0.0, 0.5, 0.1768], ["N", 0.1667, 0.8333, 0.1768], ["N", 0.0, 0.0, 0.1768], ["N", 0.1667, 0.3333, 0.1768], ["N", 0.3333, 0.6667, 0.1768], ["N", 0.3333, 0.1667, 0.1768], ["N", 0.5, 0.5, 0.1768], ["N", 0.6667, 0.8333, 0.1768], ["N", 0.5, 0.0, 0.1768], ["N", 0.6667, 0.3333, 0.1768], ["N", 0.8333, 0.6667, 0.1768], ["N", 0.8333, 0.1667, 0.1768], ["Ga", 0.0, 0.5, 0.2179], ["Ga", 0.1667, 0.8333, 0.2179], ["Ga", 0.0, 0.0, 0.2179], ["Ga", 0.1667, 0.3333, 0.2179], ["Ga", 0.3333, 0.6667, 0.2179], ["Ga", 0.3333, 0.1667, 0.2179], ["Ga", 0.5, 0.5, 0.2179], ["Ga", 0.6667, 0.8333, 0.2179], ["Ga", 0.5, 0.0, 0.2179], ["Ga", 0.6667, 0.3333, 0.2179], ["Ga", 0.8333, 0.6667, 0.2179], ["Ga", 0.8333, 0.1667, 0.2179], ["N", 0.1667, 0.6667, 0.2313], ["N", 0.3333, 1.0, 0.2313], ["N", 0.1667, 0.1667, 0.2313], ["N", 0.3333, 0.5, 0.2313], ["N", 0.5, 0.8333, 0.2313], ["N", 0.5, 0.3333, 0.2313], ["N", 0.6667, 0.6667, 0.2313], ["N", 0.8333, 1.0, 0.2313], ["N", 0.6667, 0.1667, 0.2313], ["N", 0.8333, 0.5, 0.2313], ["N", 0.0, 0.8333, 0.2313], ["N", 1.0, 0.3333, 0.2313], ["H", 0.3333, 1.0, 0.2527], ["H", 0.1667, 0.1667, 0.2527], ["H", 0.3333, 0.5, 0.2527], ["H", 0.5, 0.8333, 0.2527], ["H", 0.6667, 0.6667, 0.2527], ["H", 0.6667, 0.1667, 0.2527], ["H", 0.8333, 0.5, 0.2527], ["H", 0.0, 0.8333, 0.2527], ["H", 1.0, 0.3333, 0.2527], ["O", 0.4894, 0.0008, 0.9618], ["O", 0.7976, 0.4464, 0.771], ["O", 0.6907, 0.118, 0.6828], ["O", 0.6903, 0.9808, 0.8547], ["O", 0.0437, 0.4621, 0.8335], ["Nd", 0.0111, 0.7802, 0.8679], ["O", 0.4916, 0.4825, 0.626], ["O", 0.4831, 0.911, 0.8019], ["O", 0.5917, 0.2233, 0.7313], ["O", 0.407, 0.562, 0.8288], ["O", 0.4291, 0.0976, 0.6857], ["O", 0.6763, 0.8351, 0.6301], ["Ti", 0.2093, 0.4598, 0.8354], ["Nd", 0.1582, 0.4473, 0.7055], ["O", 0.7141, 0.2591, 0.855], ["Nd", 0.4826, 0.0537, 0.8663], ["Nd", 0.3932, 0.4705, 0.7775], ["O", 0.82, 0.3245, 0.6127], ["O", 0.5015, 0.3474, 0.8486], ["O", 0.0189, 0.0629, 0.6864], ["Ti", 0.2226, 0.0679, 0.7606], ["O", 0.2531, 0.0262, 0.8774], ["O", 0.9591, 0.4206, 0.6803], ["Nd", 0.9515, 0.5887, 0.9347], ["O", 0.9569, 0.9804, 0.8583], ["Ti", 0.9474, 0.8521, 0.8036], ["Nd", 0.8213, 0.4098, 0.7158], ["O", 0.6598, 0.4585, 0.9072], ["O", 0.2999, 0.3356, 0.6754], ["Nd", 0.8459, 0.0394, 0.6548], ["O", 0.1505, 0.293, 0.8507], ["O", 0.6792, 0.7393, 0.8836], ["O", 0.0517, 0.4997, 0.9624], ["O", 0.8428, 0.7122, 0.8278], ["O", 0.9682, 0.962, 0.9618], ["Nd", 0.5113, 0.3209, 0.9418], ["O", 0.8126, 0.6368, 0.9629], ["O", 0.0593, 0.5761, 0.7339], ["O", 0.3722, 0.5073, 0.7299], ["O", 0.185, 0.8411, 0.6303], ["O", 0.5409, 0.012, 0.6265], ["Ti", 0.2806, 0.7139, 0.8817], ["Nd", 0.7219, 0.4542, 0.8284], ["Nd", 0.2002, 0.7989, 0.724], ["O", 0.4597, 0.6174, 0.6716], ["O", 0.8313, 0.9303, 0.8011], ["Nd", 0.4608, 0.3469, 0.7105], ["O", 0.683, 0.9077, 0.9634], ["O", 0.9986, 0.3125, 0.7402], ["O", 0.9216, 0.747, 0.7721], ["O", 0.2137, 0.6818, 0.6828], ["O", 0.1307, 0.2772, 0.9609], ["O", 0.3564, 0.2488, 0.7557], ["Nd", 0.8949, 0.0953, 0.7624], ["O", 0.2087, 0.7064, 0.7894], ["Ti", 0.9431, 0.9003, 0.7059], ["Ti", 0.2938, 0.8655, 0.808], ["Nd", 0.6869, 0.6434, 0.6566], ["O", 0.1232, 0.885, 0.8205], ["Ti", 0.7416, 0.362, 0.8897], ["O", 0.704, 0.3097, 0.9628], ["O", 0.1335, 0.9832, 0.728], ["O", 0.185, 0.8234, 0.9587], ["O", 0.8261, 0.015, 0.9097], ["O", 0.4777, 0.5074, 0.9593], ["O", 0.4069, 0.0819, 0.8207], ["O", 0.2907, 0.5562, 0.8802], ["O", 0.6211, 0.5244, 0.7921], ["Nd", 0.0287, 0.4758, 0.7802], ["Nd", 0.7304, 0.1338, 0.9383], ["O", 0.8413, 0.8957, 0.7363], ["Ti", 0.3512, 0.8463, 0.9453], ["Nd", 0.5957, 0.793, 0.816], ["Nd", 0.4273, 0.8081, 0.6569], ["O", 0.5455, 0.7119, 0.7711], ["O", 0.7713, 0.8428, 0.6844], ["Nd", 0.2352, 0.1321, 0.8392], ["O", 0.4034, 0.8511, 0.9072], ["O", 0.0067, 0.011, 0.6285], ["Nd", 0.1304, 0.0647, 0.9284], ["O", 0.1765, 0.3384, 0.6271], ["O", 0.8464, 0.6355, 0.6262], ["Ti", 0.7532, 0.583, 0.7655], ["O", 0.3527, 0.6987, 0.9612], ["O", 0.9939, 0.774, 0.6893], ["O", 0.3064, 0.1361, 0.9609], ["O", 0.6762, 0.5533, 0.7311], ["Nd", 0.1999, 0.0487, 0.6568], ["O", 0.9642, 0.8208, 0.9125], ["O", 0.6596, 0.4194, 0.6793], ["Nd", 0.4835, 0.4936, 0.8778], ["Nd", 0.5765, 0.1279, 0.7797], ["Ti", 0.5642, 0.0655, 0.7106], ["Nd", 0.0277, 0.6242, 0.6536], ["Nd", 0.2541, 0.4674, 0.9369], ["O", 0.0983, 0.0615, 0.7861], ["Nd", 0.5862, 0.7652, 0.7268], ["O", 0.6569, 0.0289, 0.7431], ["O", 0.3773, 0.1729, 0.6269], ["O", 0.5929, 0.1836, 0.907], ["Ti", 0.3408, 0.4623, 0.6459], ["O", 0.304, 0.8039, 0.8481], ["O", 0.3339, 0.3355, 0.9116], ["Nd", 0.7586, 0.7819, 0.9371], ["O", 0.1216, 0.6735, 0.8976], ["O", 0.8184, 0.2097, 0.7964], ["O", 0.3123, 0.9688, 0.7678], ["O", 0.8444, 0.5312, 0.8689], ["Nd", 0.8918, 0.2062, 0.8409], ["O", 0.1784, 0.3968, 0.7975], ["O", 0.3108, 0.6193, 0.6275], ["Nd", 0.5947, 0.2243, 0.6489], ["O", 0.4486, 0.871, 0.709], ["O", 0.8716, 0.3551, 0.9105], ["Ti", 0.7917, 0.9244, 0.8765]]}, "structure_after_r2scan": {"lattice_angstrom": [[9.567, 5.524, 0.0], [-9.567, 5.524, 0.0], [0.0, 0.0, 47.679]], "sites_fractional": [["Ga", 0.0003, 0.4989, 0.5817], ["Ga", 0.1688, 0.8395, 0.5923], ["Ga", 0.0012, 0.0045, 0.5905], ["Ga", 0.1703, 0.3315, 0.5892], ["Ga", 0.3318, 0.6577, 0.5895], ["Ga", 0.3442, 0.1689, 0.5892], ["Ga", 0.5032, 0.4988, 0.5871], ["Ga", 0.6657, 0.8334, 0.5912], ["Ga", 0.498, 0.9942, 0.5893], ["Ga", 0.6816, 0.3296, 0.5861], ["Ga", 0.8363, 0.668, 0.5892], ["Ga", 0.8234, 0.181, 0.5879], ["N", 0.168, 0.6691, 0.5765], ["N", 0.3332, 0.9973, 0.5755], ["N", 0.1728, 0.1668, 0.5758], ["N", 0.3347, 0.4959, 0.5742], ["N", 0.4973, 0.8263, 0.576], ["N", 0.5122, 0.3358, 0.5753], ["N", 0.67, 0.6694, 0.5757], ["N", 0.8321, 0.0088, 0.5778], ["N", 0.6557, 0.1561, 0.5715], ["N", 0.8367, 0.5032, 0.5733], ["N", 0.0014, 0.8367, 0.5764], ["N", 0.0025, 0.3324, 0.5749], ["Ga", 0.1692, 0.67, 0.5342], ["Ga", 0.3336, 0.9996, 0.5348], ["Ga", 0.1677, 0.1662, 0.5349], ["Ga", 0.3334, 0.4997, 0.5339], ["Ga", 0.5004, 0.8329, 0.535], ["Ga", 0.5011, 0.3331, 0.5342], ["Ga", 0.6674, 0.6678, 0.5346], ["Ga", 0.8328, 0.0009, 0.5355], ["Ga", 0.6645, 0.1644, 0.5323], ["Ga", 0.8323, 0.501, 0.5326], ["Ga", 0.0009, 0.8343, 0.5352], ["Ga", 0.0007, 0.3314, 0.5333], ["N", 0.0, 0.5, 0.5206], ["N", 0.1667, 0.8333, 0.5206], ["N", 0.0, 0.0, 0.5206], ["N", 0.1667, 0.3333, 0.5206], ["N", 0.3333, 0.6667, 0.5206], ["N", 0.3333, 0.1667, 0.5206], ["N", 0.5, 0.5, 0.5206], ["N", 0.6667, 0.8333, 0.5206], ["N", 0.5, 0.0, 0.5206], ["N", 0.6667, 0.3333, 0.5206], ["N", 0.8333, 0.6667, 0.5206], ["N", 0.8333, 0.1667, 0.5206], ["Ga", 0.0, 0.5, 0.4795], ["Ga", 0.1667, 0.8333, 0.4795], ["Ga", 0.0, 0.0, 0.4795], ["Ga", 0.1667, 0.3333, 0.4795], ["Ga", 0.3333, 0.6667, 0.4795], ["Ga", 0.3333, 0.1667, 0.4795], ["Ga", 0.5, 0.5, 0.4795], ["Ga", 0.6667, 0.8333, 0.4795], ["Ga", 0.5, 0.0, 0.4795], ["Ga", 0.6667, 0.3333, 0.4795], ["Ga", 0.8333, 0.6667, 0.4795], ["Ga", 0.8333, 0.1667, 0.4795], ["N", 0.1667, 0.6667, 0.4661], ["N", 0.3333, 1.0, 0.4661], ["N", 0.1667, 0.1667, 0.4661], ["N", 0.3333, 0.5, 0.4661], ["N", 0.5, 0.8333, 0.4661], ["N", 0.5, 0.3333, 0.4661], ["N", 0.6667, 0.6667, 0.4661], ["N", 0.8333, 1.0, 0.4661], ["N", 0.6667, 0.1667, 0.4661], ["N", 0.8333, 0.5, 0.4661], ["N", 0.0, 0.8333, 0.4661], ["N", 1.0, 0.3333, 0.4661], ["Ga", 0.1667, 0.6667, 0.4251], ["Ga", 0.3333, 1.0, 0.4251], ["Ga", 0.1667, 0.1667, 0.4251], ["Ga", 0.3333, 0.5, 0.4251], ["Ga", 0.5, 0.8333, 0.4251], ["Ga", 0.5, 0.3333, 0.4251], ["Ga", 0.6667, 0.6667, 0.4251], ["Ga", 0.8333, 1.0, 0.4251], ["Ga", 0.6667, 0.1667, 0.4251], ["Ga", 0.8333, 0.5, 0.4251], ["Ga", 0.0, 0.8333, 0.4251], ["Ga", 1.0, 0.3333, 0.4251], ["N", 0.0, 0.5, 0.4116], ["N", 0.1667, 0.8333, 0.4116], ["N", 0.0, 0.0, 0.4116], ["N", 0.1667, 0.3333, 0.4116], ["N", 0.3333, 0.6667, 0.4116], ["N", 0.3333, 0.1667, 0.4116], ["N", 0.5, 0.5, 0.4116], ["N", 0.6667, 0.8333, 0.4116], ["N", 0.5, 0.0, 0.4116], ["N", 0.6667, 0.3333, 0.4116], ["N", 0.8333, 0.6667, 0.4116], ["N", 0.8333, 0.1667, 0.4116], ["Ga", 0.0, 0.5, 0.3706], ["Ga", 0.1667, 0.8333, 0.3706], ["Ga", 0.0, 0.0, 0.3706], ["Ga", 0.1667, 0.3333, 0.3706], ["Ga", 0.3333, 0.6667, 0.3706], ["Ga", 0.3333, 0.1667, 0.3706], ["Ga", 0.5, 0.5, 0.3706], ["Ga", 0.6667, 0.8333, 0.3706], ["Ga", 0.5, 0.0, 0.3706], ["Ga", 0.6667, 0.3333, 0.3706], ["Ga", 0.8333, 0.6667, 0.3706], ["Ga", 0.8333, 0.1667, 0.3706], ["N", 0.1667, 0.6667, 0.3572], ["N", 0.3333, 1.0, 0.3572], ["N", 0.1667, 0.1667, 0.3572], ["N", 0.3333, 0.5, 0.3572], ["N", 0.5, 0.8333, 0.3572], ["N", 0.5, 0.3333, 0.3572], ["N", 0.6667, 0.6667, 0.3572], ["N", 0.8333, 1.0, 0.3572], ["N", 0.6667, 0.1667, 0.3572], ["N", 0.8333, 0.5, 0.3572], ["N", 0.0, 0.8333, 0.3572], ["N", 1.0, 0.3333, 0.3572], ["H", 0.3333, 1.0, 0.3358], ["H", 0.1667, 0.1667, 0.3358], ["H", 0.3333, 0.5, 0.3358], ["H", 0.5, 0.8333, 0.3358], ["H", 0.6667, 0.6667, 0.3358], ["H", 0.6667, 0.1667, 0.3358], ["H", 0.8333, 0.5, 0.3358], ["H", 0.0, 0.8333, 0.3358], ["H", 1.0, 0.3333, 0.3358], ["Ga", 0.0067, 0.5006, 0.9982], ["Ga", 0.1659, 0.8325, 0.9988], ["Ga", 0.999, 0.9966, 0.9988], ["Ga", 0.1601, 0.3209, 0.9977], ["Ga", 0.3332, 0.6698, 0.0003], ["Ga", 0.3289, 0.1618, 0.9981], ["Ga", 0.4986, 0.5073, 0.9981], ["Ga", 0.667, 0.8459, 0.9987], ["Ga", 0.4983, 0.9996, 0.0012], ["Ga", 0.6752, 0.3329, 0.9997], ["Ga", 0.8319, 0.6642, 0.9997], ["Ga", 0.8342, 0.1632, 0.0079], ["N", 0.1679, 0.6688, 0.0135], ["N", 0.3316, 0.9992, 0.0134], ["N", 0.1656, 0.1621, 0.0134], ["N", 0.3263, 0.4971, 0.0119], ["N", 0.4986, 0.8342, 0.0141], ["N", 0.5023, 0.3353, 0.0107], ["N", 0.6661, 0.6734, 0.0121], ["N", 0.8372, 0.9992, 0.0152], ["N", 0.6658, 0.1628, 0.0146], ["N", 0.8386, 0.4998, 0.0132], ["N", 0.0004, 0.8308, 0.0129], ["N", 0.0011, 0.3322, 0.0134], ["Ga", 0.1669, 0.6676, 0.0541], ["Ga", 0.332, 0.9997, 0.0541], ["Ga", 0.1665, 0.166, 0.0539], ["Ga", 0.3321, 0.4994, 0.0534], ["Ga", 0.4999, 0.8331, 0.0546], ["Ga", 0.4997, 0.3336, 0.0529], ["Ga", 0.6665, 0.6676, 0.0534], ["Ga", 0.8341, 0.9978, 0.0556], ["Ga", 0.6649, 0.1662, 0.0556], ["Ga", 0.8347, 0.5006, 0.0539], ["Ga", 0.0005, 0.833, 0.0538], ["Ga", 0.0026, 0.3357, 0.0548], ["N", 0.0, 0.5, 0.0679], ["N", 0.1667, 0.8333, 0.0679], ["N", 0.0, 0.0, 0.0679], ["N", 0.1667, 0.3333, 0.0679], ["N", 0.3333, 0.6667, 0.0679], ["N", 0.3333, 0.1667, 0.0679], ["N", 0.5, 0.5, 0.0679], ["N", 0.6667, 0.8333, 0.0679], ["N", 0.5, 0.0, 0.0679], ["N", 0.6667, 0.3333, 0.0679], ["N", 0.8333, 0.6667, 0.0679], ["N", 0.8333, 0.1667, 0.0679], ["Ga", 0.0, 0.5, 0.1089], ["Ga", 0.1667, 0.8333, 0.1089], ["Ga", 0.0, 0.0, 0.1089], ["Ga", 0.1667, 0.3333, 0.1089], ["Ga", 0.3333, 0.6667, 0.1089], ["Ga", 0.3333, 0.1667, 0.1089], ["Ga", 0.5, 0.5, 0.1089], ["Ga", 0.6667, 0.8333, 0.1089], ["Ga", 0.5, 0.0, 0.1089], ["Ga", 0.6667, 0.3333, 0.1089], ["Ga", 0.8333, 0.6667, 0.1089], ["Ga", 0.8333, 0.1667, 0.1089], ["N", 0.1667, 0.6667, 0.1224], ["N", 0.3333, 1.0, 0.1224], ["N", 0.1667, 0.1667, 0.1224], ["N", 0.3333, 0.5, 0.1224], ["N", 0.5, 0.8333, 0.1224], ["N", 0.5, 0.3333, 0.1224], ["N", 0.6667, 0.6667, 0.1224], ["N", 0.8333, 1.0, 0.1224], ["N", 0.6667, 0.1667, 0.1224], ["N", 0.8333, 0.5, 0.1224], ["N", 0.0, 0.8333, 0.1224], ["N", 1.0, 0.3333, 0.1224], ["Ga", 0.1667, 0.6667, 0.1634], ["Ga", 0.3333, 1.0, 0.1634], ["Ga", 0.1667, 0.1667, 0.1634], ["Ga", 0.3333, 0.5, 0.1634], ["Ga", 0.5, 0.8333, 0.1634], ["Ga", 0.5, 0.3333, 0.1634], ["Ga", 0.6667, 0.6667, 0.1634], ["Ga", 0.8333, 1.0, 0.1634], ["Ga", 0.6667, 0.1667, 0.1634], ["Ga", 0.8333, 0.5, 0.1634], ["Ga", 0.0, 0.8333, 0.1634], ["Ga", 1.0, 0.3333, 0.1634], ["N", 0.0, 0.5, 0.1768], ["N", 0.1667, 0.8333, 0.1768], ["N", 0.0, 0.0, 0.1768], ["N", 0.1667, 0.3333, 0.1768], ["N", 0.3333, 0.6667, 0.1768], ["N", 0.3333, 0.1667, 0.1768], ["N", 0.5, 0.5, 0.1768], ["N", 0.6667, 0.8333, 0.1768], ["N", 0.5, 0.0, 0.1768], ["N", 0.6667, 0.3333, 0.1768], ["N", 0.8333, 0.6667, 0.1768], ["N", 0.8333, 0.1667, 0.1768], ["Ga", 0.0, 0.5, 0.2179], ["Ga", 0.1667, 0.8333, 0.2179], ["Ga", 0.0, 0.0, 0.2179], ["Ga", 0.1667, 0.3333, 0.2179], ["Ga", 0.3333, 0.6667, 0.2179], ["Ga", 0.3333, 0.1667, 0.2179], ["Ga", 0.5, 0.5, 0.2179], ["Ga", 0.6667, 0.8333, 0.2179], ["Ga", 0.5, 0.0, 0.2179], ["Ga", 0.6667, 0.3333, 0.2179], ["Ga", 0.8333, 0.6667, 0.2179], ["Ga", 0.8333, 0.1667, 0.2179], ["N", 0.1667, 0.6667, 0.2313], ["N", 0.3333, 1.0, 0.2313], ["N", 0.1667, 0.1667, 0.2313], ["N", 0.3333, 0.5, 0.2313], ["N", 0.5, 0.8333, 0.2313], ["N", 0.5, 0.3333, 0.2313], ["N", 0.6667, 0.6667, 0.2313], ["N", 0.8333, 1.0, 0.2313], ["N", 0.6667, 0.1667, 0.2313], ["N", 0.8333, 0.5, 0.2313], ["N", 0.0, 0.8333, 0.2313], ["N", 1.0, 0.3333, 0.2313], ["H", 0.3333, 1.0, 0.2527], ["H", 0.1667, 0.1667, 0.2527], ["H", 0.3333, 0.5, 0.2527], ["H", 0.5, 0.8333, 0.2527], ["H", 0.6667, 0.6667, 0.2527], ["H", 0.6667, 0.1667, 0.2527], ["H", 0.8333, 0.5, 0.2527], ["H", 0.0, 0.8333, 0.2527], ["H", 1.0, 0.3333, 0.2527], ["O", 0.4879, 0.0025, 0.9619], ["O", 0.8061, 0.4764, 0.7691], ["O", 0.6747, 0.0949, 0.6811], ["O", 0.6798, 0.9771, 0.8537], ["O", 0.0246, 0.4535, 0.8295], ["Nd", 0.0079, 0.7915, 0.8676], ["O", 0.4901, 0.4888, 0.6261], ["O", 0.4728, 0.9193, 0.799], ["O", 0.593, 0.2312, 0.7294], ["O", 0.3937, 0.5681, 0.8286], ["O", 0.4122, 0.0816, 0.6868], ["O", 0.6714, 0.8263, 0.6298], ["Ti", 0.192, 0.4547, 0.83], ["Nd", 0.1414, 0.4684, 0.7074], ["O", 0.7186, 0.2643, 0.8547], ["Nd", 0.4721, 0.0775, 0.8646], ["Nd", 0.3915, 0.4687, 0.7766], ["O", 0.7819, 0.2941, 0.6166], ["O", 0.5324, 0.3618, 0.8528], ["O", 0.0038, 0.0545, 0.6858], ["Ti", 0.206, 0.0687, 0.7602], ["O", 0.2476, 0.0427, 0.8767], ["O", 0.9457, 0.4386, 0.6823], ["Nd", 0.9516, 0.5948, 0.9323], ["O", 0.9496, 0.9829, 0.8557], ["Ti", 0.9258, 0.8636, 0.806], ["Nd", 0.8074, 0.4381, 0.7171], ["O", 0.6668, 0.4844, 0.9077], ["O", 0.304, 0.3228, 0.6739], ["Nd", 0.8252, 0.0191, 0.6558], ["O", 0.1325, 0.2893, 0.8462], ["O", 0.6786, 0.7496, 0.887], ["O", 0.0474, 0.5081, 0.961], ["O", 0.8195, 0.7147, 0.8283], ["O", 0.9781, 0.9748, 0.9613], ["Nd", 0.5163, 0.3371, 0.9407], ["O", 0.82, 0.6479, 0.9617], ["O", 0.0784, 0.5982, 0.7352], ["O", 0.3706, 0.5124, 0.7301], ["O", 0.176, 0.8441, 0.6309], ["O", 0.5255, 0.0011, 0.6272], ["Ti", 0.2897, 0.7339, 0.8825], ["Nd", 0.7343, 0.4588, 0.8278], ["Nd", 0.203, 0.8186, 0.7212], ["O", 0.4496, 0.6122, 0.6731], ["O", 0.8175, 0.954, 0.8027], ["Nd", 0.4539, 0.3543, 0.7111], ["O", 0.6893, 0.9182, 0.9632], ["O", 0.9821, 0.3201, 0.7403], ["O", 0.8945, 0.7615, 0.7741], ["O", 0.2078, 0.691, 0.6821], ["O", 0.1408, 0.2864, 0.9597], ["O", 0.3469, 0.248, 0.7549], ["Nd", 0.8714, 0.1004, 0.7614], ["O", 0.193, 0.7041, 0.7943], ["Ti", 0.9297, 0.8976, 0.707], ["Ti", 0.2826, 0.871, 0.808], ["Nd", 0.6742, 0.6351, 0.6572], ["O", 0.1083, 0.8909, 0.8213], ["Ti", 0.7323, 0.3763, 0.8884], ["O", 0.6929, 0.3055, 0.9626], ["O", 0.1186, 0.9819, 0.7273], ["O", 0.1837, 0.8277, 0.959], ["O", 0.8235, 0.0316, 0.9081], ["O", 0.4807, 0.5146, 0.9598], ["O", 0.3975, 0.0978, 0.8186], ["O", 0.3108, 0.5835, 0.8877], ["O", 0.5965, 0.4815, 0.7926], ["Nd", 0.0165, 0.4779, 0.7782], ["Nd", 0.7082, 0.1373, 0.9343], ["O", 0.8281, 0.9056, 0.7356], ["Ti", 0.3483, 0.8526, 0.9449], ["Nd", 0.5765, 0.8031, 0.8148], ["Nd", 0.4154, 0.8068, 0.6581], ["O", 0.5717, 0.701, 0.7719], ["O", 0.7516, 0.8289, 0.6855], ["Nd", 0.2131, 0.1281, 0.8375], ["O", 0.407, 0.8781, 0.907], ["O", 0.0043, 0.0197, 0.6287], ["Nd", 0.1409, 0.0865, 0.928], ["O", 0.1782, 0.3387, 0.6274], ["O", 0.8351, 0.6351, 0.6268], ["Ti", 0.731, 0.5936, 0.7675], ["O", 0.3523, 0.704, 0.9607], ["O", 0.9695, 0.7553, 0.6924], ["O", 0.3157, 0.1461, 0.9597], ["O", 0.6646, 0.558, 0.7314], ["Nd", 0.1995, 0.0788, 0.6567], ["O", 0.9732, 0.8472, 0.9111], ["O", 0.6469, 0.423, 0.6794], ["Nd", 0.4942, 0.5102, 0.8778], ["Nd", 0.558, 0.1364, 0.7782], ["Ti", 0.5604, 0.0615, 0.7109], ["Nd", 0.0133, 0.64, 0.6562], ["Nd", 0.2729, 0.4825, 0.9367], ["O", 0.0861, 0.0691, 0.786], ["Nd", 0.5754, 0.7561, 0.7263], ["O", 0.6438, 0.0289, 0.7436], ["O", 0.383, 0.1794, 0.6268], ["O", 0.5769, 0.1992, 0.9059], ["Ti", 0.3395, 0.4639, 0.6467], ["O", 0.3156, 0.8258, 0.8482], ["O", 0.3442, 0.3494, 0.9109], ["Nd", 0.7771, 0.8035, 0.9365], ["O", 0.1259, 0.6938, 0.8965], ["O", 0.7955, 0.2183, 0.7939], ["O", 0.293, 0.9658, 0.7669], ["O", 0.8518, 0.5455, 0.8689], ["Nd", 0.8733, 0.1965, 0.8367], ["O", 0.1723, 0.4005, 0.7932], ["O", 0.3137, 0.6229, 0.6275], ["Nd", 0.5844, 0.2127, 0.6512], ["O", 0.441, 0.8644, 0.7101], ["O", 0.8535, 0.3644, 0.9114], ["Ti", 0.7865, 0.9308, 0.8762]]}, "definitions": "The barrier for holes is the channel's valence edge less the insulator's, and that for electrons is the insulator's conduction edge less the channel's. By our own rule, the glass's valence edge passes over one filled level for every 20 anions, which in oxides usually puts it 0.2 to 0.7 eV under the highest, and with nitrogen can put it further. Its conduction edge passes over up to as many empty levels that are spread over fewer than ten atoms.", "run_times": ["r²SCAN and HSE06 on the channel's crystal in our DFT code (4 atoms): 11 s on 16 vCPUs (Intel Xeon).", "melt, quench and vibrations of the glass with PET-MAD, 6 runs (98 atoms): 2,067 to 2,386 s each on 4 vCPUs (AMD EPYC).", "r²SCAN relaxation of the glass in our DFT code, 6 runs (98 atoms): 191 to 723 s each on 16 vCPUs (AMD EPYC, Intel Xeon).", "levels of the glass in our DFT code, once with HSE06 and twice with dielectric-dependent PBE0, 6 runs (98 atoms): 285 to 993 s each on 16 vCPUs (AMD EPYC, Intel Xeon).", "melt and quench of the insulator on the channel with PET-MAD, 10 runs (283 atoms): 814 to 1,801 s each on 16 vCPUs (AMD EPYC, Intel Xeon).", "r²SCAN relaxation of the stack in our DFT code, 10 runs (373 atoms): 473 to 1,385 s each on 16 vCPUs (AMD EPYC, Intel Xeon)."]}